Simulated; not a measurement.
{"formula": "C17H16BrNO3S", "space_group": "P-1", "property": "band gap", "method": {"name": "HSE06, without phonons or spin–orbit coupling, but for the values that name the coupling", "program": "dft", "known_error": "In our tests on crystals of molecules or rare-gas atoms, HSE06's gap was 2 to 4.6 eV narrower than our G₀W₀'s and 3.8 narrower than one measured band gap, though 0.3 above one edge of absorption."}, "notes": ["Coordinates of k are in the reciprocal axes of the conventional cell."], "structure": {"cell": {"a": 8.066, "b": 8.732, "c": 12.279, "alpha": 96.3, "beta": 90.48, "gamma": 116.67}, "sites": [["C", "2i", 0.0281, 0.3161, 0.1535], ["C", "2i", 0.0326, 0.4777, 0.1752], ["C", "2i", 0.0632, 0.961, 0.2761], ["C", "2i", 0.1214, 0.2097, 0.4018], ["C", "2i", 0.1353, 0.2846, 0.0739], ["C", "2i", 0.142, 0.3699, 0.4491], ["C", "2i", 0.1476, 0.6095, 0.1173], ["C", "2i", 0.169, 0.9576, 0.3812], ["C", "2i", 0.2055, 0.1233, 0.451], ["C", "2i", 0.2508, 0.4188, 0.0179], ["C", "2i", 0.248, 0.4425, 0.5486], ["C", "2i", 0.26, 0.5834, 0.0393], ["C", "2i", 0.3091, 0.194, 0.5499], ["C", "2i", 0.3284, 0.3538, 0.5976], ["C", "2i", 0.346, 0.9553, 0.3378], ["C", "2i", 0.3706, 0.0453, 0.2357], ["C", "2i", 0.387, 0.7294, 0.9804], ["H", "2i", 0.0564, 0.502, 0.7653], ["H", "2i", 0.0661, 0.1541, 0.7504], ["H", "2i", 0.0785, 0.4382, 0.4108], ["H", "2i", 0.0872, 0.8452, 0.4226], ["H", "2i", 0.129, 0.1576, 0.0567], ["H", "2i", 0.1471, 0.734, 0.1309], ["H", "2i", 0.2668, 0.5673, 0.5873], ["H", "2i", 0.3326, 0.3943, 0.955], ["H", "2i", 0.3369, 0.8265, 0.9793], ["H", "2i", 0.3247, 0.8227, 0.3163], ["H", "2i", 0.3726, 0.127, 0.5898], ["H", "2i", 0.3997, 0.6838, 0.8961], ["H", "2i", 0.4389, 0.1859, 0.2559], ["H", "2i", 0.4456, 0.0083, 0.1734], ["H", "2i", 0.4649, 0.0238, 0.3972], ["H", "2i", 0.5266, 0.794, 0.0216], ["O", "2i", 0.1838, 0.9874, 0.1901], ["O", "2i", 0.2151, 0.0073, 0.8486], ["O", "2i", 0.2179, 0.7869, 0.7019], ["N", "2i", 0.0212, 0.1081, 0.3049], ["S", "2i", 0.1171, 0.8517, 0.7738], ["Br", "2i", 0.471, 0.4504, 0.7337]], "relaxed_in": "r²SCAN+rVV10", "starting_structure": "a measured one from the Crystallography Open Database"}, "values": {"band_gap_eV": 4.13, "gap_type": "direct", "valence_top_at": "zone-boundary point k = (0, 0, 0.5)", "conduction_bottom_at": "zone-boundary point k = (0, 0, 0.5)", "least_direct_gap_eV": 4.13, "band_gap_with_spin_orbit_eV": 4.13}, "ground_state": {"method": "r²SCAN+rVV10", "program": "dft", "energy_above_hull_meV_per_atom": 241, "band_gap_eV": 3.36, "magnetic_order": "none"}, "notes_on_the_results": {"notes": ["The conduction bands are as low at the zone-boundary point k = (0.5, 0, −0.5), to within 0.01 eV.", "Spin–orbit coupling doesn't change the gap in r²SCAN on this structure, and so is taken not to change HSE06's.", "The remaining notes are on the crystal's structure and ground state.", "Its volume ends 5% smaller than in the measured structure from which it began. The calculation leaves out thermal and zero-point expansion."]}, "run_times": {"this_property": ["HSE06 single point with band energies (78 atoms, 12 k-points, bands at 6 k-points): 39 s on 32 vCPUs (Intel Xeon).", "r²SCAN single point, 2 runs (78 atoms): 9 s (18 k-points) and 22 s (75 k-points) on 16 vCPUs (AMD EPYC).", "r²SCAN single point with band energies, 2 runs (78 atoms, 18 k-points): 34 s (bands at 46 k-points) and 94 s (bands at 96 k-points) on 16 vCPUs (Intel Xeon).", "r²SCAN+SOC single point with band energies (78 atoms, 18 k-points, with a search for the band edges over many further k-points): 85 s on 16 vCPUs (Intel Xeon).", "Together these used 86 vCPU-minutes.", "Of these, the runs added for a study of the band edges with spin–orbit coupling (methods run: r²SCAN, r²SCAN+SOC) used 65 vCPU-minutes.", "A calculation may also rest on runs that weren't added for it."]}}